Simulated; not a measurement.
{"property": "adsorption energy", "adsorbate": "Cr(CO)6", "adsorbate_name": "hexacarbonylchromium", "adsorbate_formula": "C6CrO6", "surface": "bare Cu(111)", "series": ["Adsorption of the metal carbonyls on bare Cu(111), changing the metal", "Adsorption of compounds of Cr on bare Cu(111), changing the ligands", "Adsorption of Cr(CO)6 on the close-packed faces of bare metals, changing the metal", "Adsorption of Cr(CO)6 on the metals, nitrides and oxides that meet in selective deposition, changing the surface"], "definition": "The energy of the slab with one adsorbate, less those of the relaxed clean slab and the free adsorbate, so that a negative one means binding. It has no zero-point, thermal or spin–orbit term.", "method": "Plane-wave PAW DFT, with a dipole correction and Gaussian smearing of 0.2 eV, extrapolated to none. r²SCAN+rVV10 relaxed the slabs at a cutoff of 570 eV with a shifted 2×2 mesh, and their energies are single points with a shifted 4×4 mesh. rev-vdW-DF2 and vdW-DF2 each relaxed the lowest structure and its references again, with no search of its own (so a looser form may be lower in it) and with the slab scaled to its own lattice, at 510 eV (570 for vdW-DF2). The free adsorbate is in a box, at Γ with 0.01 eV of smearing, relaxed from a conformer that the learned potential OrbMol chose. The DFT code's cutoffs are the middle of a smooth edge, and its single points have its search for lower electronic states. The slab's runs have no spin, and that with the adsorbate was tested for a magnetic state.", "slab": "The slab was cut from the bulk crystal, with 4 atomic layers. The lowest 2 are held at the bulk's places. Its cell has 64 Cu, and one adsorbate on one side, which is 1.14 per nm².", "search": "The learned potential PET-MAD with D3 and another learned potential proposed poses from 240 starts and 64 further moves. DFT took a few steps in 10 trials, and went on to relax 5. The search was for the whole molecule, and didn't look for its reactions, whose products may lie much lower. Starts were put in contact, so a barrier may lie between the gas and a structure here.", "known_errors": "Against 16 measured energies of NH₃ and small organic molecules on Cu, Ag, Au and Pt, r²SCAN+rVV10 failed our check. It missed them by 0.22 eV on average (31% of their mean), always binding too strongly, and changes between like cases by 0.22 eV (42%). The other methods' errors in the energies were 11% in rev-vdW-DF2, 34% in vdW-DF2 and 55% in RPBE (4 cases). None of those adsorbates had Cr. Against the RPA on its own structures, on Cu, Ru, Mo and TiN, r²SCAN+rVV10 bound molecules more strongly by 0.42 eV on average (44%, in 38 cases), and atoms and radicals by 0.45 eV (12%, in 17). rev-vdW-DF2 did so by 21% and 13%. In 70 random cases, two searches that were at least as thorough as this one differed by over 0.05 eV in five (by up to 1.2 eV, or about 50%), and in a sixth only one of them found a minimum with the molecule whole. So a lower structure is missed in a few per cent or more. In 25 cases, 1.3 to 2 times the area moved the energy by 0.02 eV on average (1%), and 0.19 at most. On ten metallic faces two more held layers moved CO's and O's energies by 0.06 eV on average (2%), and by 0.13 at most.", "adsorption_energy_eV": {"r²SCAN+rVV10": -0.45, "rev-vdW-DF2": -0.3, "vdW-DF2": -0.33}, "agreement": "The 3 functionals agree on the sign. They span 0.15 eV, or 33% of r²SCAN+rVV10's value.", "lower_product_from_another_start": {"about": "So in r²SCAN+rVV10 the whole adsorbate is at best metastable. The barrier to this wasn't calculated and may be high, and other products may lie lower.", "binding": "It is split into C5CrO5 (bonded to the surface's Cu) and CO (bonded to the surface's Cu). Within the adsorbate 1 Cr–C bond opened.", "energy_from_the_same_zero_eV": {"r²SCAN+rVV10": -1.46, "rev-vdW-DF2": -0.93, "vdW-DF2": -0.09}}, "in_r²SCAN+rVV10": {"geometry": {"about": "A bond here is a distance within 0.4 Å of the sum of two covalent radii, or 0.3 Å with H.", "binding": "No atom of it is within bonding distance of the surface, and it has no ordinary hydrogen bond.", "pair_that_comes_nearest_to_a_bond_ang": {"adsorbate O to surface Cu": 2.99}, "height_of_its_lowest_O_over_the_outermost_Cu_ang": 3.0, "largest_move_in_the_slab_but_for_H_ang": {"Cu": 0.01}, "shortest_distance_to_its_periodic_images_ang": 6.07}, "parts_of_the_energy_eV": {"straining_the_slab": 0.0, "straining_the_adsorbate": 0.01, "between_its_periodic_images_without_the_slab": -0.01, "joining_the_two_in_those_shapes": -0.45}, "rVV10's_term_within_the_whole_eV": -0.39, "bader_charges_e": {"net_on_the_adsorbate's_atoms": -0.07}, "dipole_of_the_free_adsorbate_debye": 0.0, "work_function_clean_and_covered_eV": [4.93, 4.62], "d_band_centre_of_the_clean_site_from_the_fermi_level_eV": {"Cu": -2.6}, "structure": {"about": "In Å, from the slab's nearest atom, with z along the outward normal.", "cell_ang": [[10.07, 0.0, 0.0], [-5.035, 8.721, 0.0], [0.0, 0.0, 27.0]], "adsorbate": ["Cr 1.28 2.17 4.66", "C 2.04 0.82 5.75", "O 2.50 0.01 6.40", "C 0.47 0.83 3.59", "O -0.03 -0.01 2.99", "C 0.51 3.55 3.60", "O 0.04 4.40 3.00", "C 2.85 2.16 3.59", "O 3.82 2.15 2.99", "C -0.26 2.19 5.75", "O -1.20 2.20 6.41", "C 2.07 3.50 5.75", "O 2.55 4.30 6.41"], "nearest_atoms_of_the_slab": ["Cu 0.00 0.00 0.00", "Cu 3.78 2.18 0.00", "Cu 0.00 4.36 0.00", "Cu 5.04 0.00 -0.01", "Cu 6.30 2.18 -0.01", "Cu 1.26 6.54 -0.01", "Cu -2.52 0.00 -0.01", "Cu 2.52 4.36 -0.01", "Cu -1.26 -2.18 -0.01", "Cu -1.26 2.18 -0.01"]}}, "as_the_other_functionals_relaxed_it": {"rev-vdW-DF2": {"lattice_longer_by_percent": 1.3, "distance_from_its_O_to_Cu_ang": 3.23}, "vdW-DF2": {"lattice_longer_by_percent": 5.4, "distance_from_its_O_to_Cu_ang": 3.31}}, "orbital_levels_from_the_vacuum_eV": {"about": "An empty level within 1.2 eV of the vacuum is left out.", "r²SCAN+rVV10": {"free_adsorbate": {"highest_filled": -6.6, "lowest_empty": -2.26}}}, "runs_below": "They are those on the slab with its adsorbate, and any that ran out of memory. The references' had like inputs, and are left out with their warnings. The first steps were stopped after six on purpose, which the DFT code can call a failure.", "run_times": ["relaxations with a learned potential, and not DFT (77 atoms): 43 s on one shared H100.", "search for poses with the learned potential PET-MAD-S 1.6.0 and D3 (77 atoms): 1,453 s on 16 vCPUs (AMD EPYC).", "r²SCAN+rVV10 first steps from several poses in the DFT code, 4 runs (77 atoms): 215 to 795 s each on 8 vCPUs (AMD EPYC, Intel Xeon).", "r²SCAN+rVV10 relaxation, 5 runs (77 atoms): 74 to 1,181 s each on 8 vCPUs (AMD EPYC).", "r²SCAN+rVV10 single point (77 atoms): 695 s on 32 vCPUs (AMD EPYC).", "r²SCAN+rVV10 single point, 2 runs (77 atoms): 281 to 303 s each on 16 vCPUs (AMD EPYC).", "rev-vdW-DF2 relaxation, 2 runs (77 atoms): 150 to 492 s each on 8 vCPUs (AMD EPYC).", "rev-vdW-DF2 single point, 2 runs (77 atoms): 85 to 99 s each on 16 vCPUs (AMD EPYC).", "vdW-DF2 relaxation, 2 runs (77 atoms): 210 to 732 s each on 8 vCPUs (AMD EPYC).", "vdW-DF2 single point, 2 runs (77 atoms): 110 to 131 s each on 16 vCPUs (AMD EPYC)."]}